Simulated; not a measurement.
{"formula": "Ga3Al5", "space_group": "Cmmm", "property": "electric field gradients and quadrupole couplings", "method": {"name": "r²SCAN", "program": "dft", "known_error": "In our tests on 74 crystals, 83 quadrupole couplings of various elements lay typically 10% from the measured ones, and within 25% four times in five, though small ones can be far off."}, "notes": ["The gradients are for atoms at rest. Vzz is the tensor's principal value of largest size. A coupling is the size of eQVzz/h, for the isotope's tabulated quadrupole moment Q (Stone, IAEA, INDC(NDS)-0833, 2021). A site's number counts its element's sites in the structure's order."], "caution": "Some of these results are doubtful; see the notes after them.", "structure": {"cell": {"a": 7.906, "b": 8.089, "c": 4.09}, "sites": [["Ga", "2a", 0, 0, 0], ["Ga", "4j", 0, 0.2564, 0.5], ["Al", "2b", 0.5, 0, 0], ["Al", "4e", 0.25, 0.25, 0], ["Al", "4h", 0.2476, 0, 0.5]], "relaxed_in": "r²SCAN", "starting_structure": "a calculated one from the Alexandria database"}, "values": {"sites": {"Ga1": {"Vzz_1e21_V_per_m2": -2.59, "asymmetry": 0.0, "isotope": "69Ga", "quadrupole_coupling_size_MHz": 10.7, "highest_NQR_line_MHz": 5.35}, "Ga2": {"Vzz_1e21_V_per_m2": -1.43, "asymmetry": 0.18, "isotope": "69Ga", "quadrupole_coupling_size_MHz": 5.9, "highest_NQR_line_MHz": 2.96}, "Al1": {"Vzz_1e21_V_per_m2": -0.73, "asymmetry": 0.34, "Vzz_axis": "along a", "isotope": "27Al", "quadrupole_coupling_size_MHz": 2.59, "highest_NQR_line_MHz": 0.759}, "Al2": {"Vzz_1e21_V_per_m2": -0.74, "asymmetry": 0.6, "Vzz_axis": "at 16° to its shortest bond (to Al)", "isotope": "27Al", "quadrupole_coupling_size_MHz": 2.62, "highest_NQR_line_MHz": 0.741}, "Al3": {"Vzz_1e21_V_per_m2": -0.42, "asymmetry": 0.51, "Vzz_axis": "along c", "isotope": "27Al", "quadrupole_coupling_size_MHz": 1.47, "highest_NQR_line_MHz": 0.422}}}, "ground_state": {"method": "r²SCAN", "program": "dft", "energy_above_hull_meV_per_atom": 75, "magnetic_order": "none"}, "notes_on_the_results": {"notes": ["At Al1, a coarser mesh of k-points changes the gradient by 5%.", "At Al2, a coarser mesh of k-points changes the gradient by 7%.", "By Löwdin's projections, Al1's p orbital along the axis of Vzz holds 0.69 electrons, and the two across it 0.64 each on average; Al2's p orbital along the axis of Vzz holds 0.67 electrons, and the two across it 0.62 each on average; Al3's p orbital along the axis of Vzz holds 0.66 electrons, and the two across it 0.62 each on average. These counts move charge from anions to cations, so they compare only between sites with like neighbours, and to about 0.03 electron. In our tests an imbalance of under 0.2 electron followed the gradient poorly.", "At Ga1 and Ga2, a coarser mesh of k-points may change the gradient by up to a quarter, or by 0.04 × 10²¹ V/m² where it is small."]}, "run_times": {"this_property": ["r²SCAN single point with electric field gradients, 2 runs (8 atoms): 9 s (1,440 k-points) and 30 s (3,072 k-points) on 16 vCPUs (Intel Xeon).", "r²SCAN single point (8 atoms, 700 k-points): 27 s on 4 vCPUs (Intel Xeon).", "Together these used 12 vCPU-minutes."]}}